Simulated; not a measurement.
{"formula": "SrNi5Si2", "space_group": "Immm", "property": "orbital make-up of the electronic states", "method": {"name": "r²SCAN, with Löwdin's projections of the states", "program": "our DFT code", "known_error": "In our tests on 61 crystals, our DFT code and VASP agreed within 0.05 eV on a centre and 1 point on a share nine times in ten, but another choice of orbitals often changes a share by 10 to 60% of itself, and typically moves a centre by 0.1 eV, or by 0.3 for an early metal's d and 0.7 for a metal's p."}, "notes": ["Our DFT code projects the states on free atoms' orbitals, made orthogonal by Löwdin's method, and our own script averages over energy, so counts and shares are approximate.", "A shell's centre is the mean energy of the middle 80% of its filled states, over all its element's atoms, and its marks are the means around their 10% and 90% points. Its count includes its share of the bonds, so a formally empty shell has one too.", "Energies are from the Fermi level, and states are counted down to −12 eV, or −17 for Si 3p. A shell may have gaps between its marks, so its centre is a mean and needn't be a level. Weight in a distant band can pull a mark far out, and the centre too.", "Densities of states are of both spins, and are converged to about 5%, except beside narrow peaks and in dips. Those at the Fermi level are averaged over about 0.1 eV, so beside a steep edge they take in its tail.", "The rest of the states lies in shells that aren't named, such as most elements' outer s, or in no orbital, as between the atoms. Most metals' empty p shells aren't projected on, so their neighbours' counts and shares take in part of that weight.", "The empty d shell of Sr is projected on for the shares, and not for the counts.", "The d shell of Sr is wide enough to take in part of the neighbours' states, so its weight at the Fermi level can be too high."], "values": {"filled_shells": {"Ni 3d": {"electrons_per_atom": 8.9, "centre_eV": -2.06, "lower_mark_eV": -3.7, "upper_mark_eV": -1.0}, "Si 3p": {"electrons_per_atom": 3.2, "centre_eV": -4.05, "lower_mark_eV": -5.9, "upper_mark_eV": -1.2}}, "states_at_the_fermi_level_per_eV_per_atom": 0.54, "mean_states_per_eV_per_atom_in_ranges_from_the_fermi_level": {"−1.5 to 0 eV": 1.29, "−0.3 to 0 eV": 0.5, "0 to 0.3 eV": 0.54, "0 to 1.5 eV": 0.5}, "shares_at_the_fermi_level_percent": {"Ni 3d": 58, "Si 3p": 20, "Sr 4d": 11, "the rest": 11}, "states_at_the_fermi_level_per_eV_per_atom_of_its_element": {"Sr 4d": 0.47, "Ni 3d": 0.5, "Si 3p": 0.42}}, "structure": {"cell": {"a": 3.631, "b": 6.557, "c": 9.4}, "sites": [["Sr", "2a", 0, 0, 0], ["Ni", "2d", 0.5, 0, 0.5], ["Ni", "8l", 0, 0.1857, 0.3422], ["Si", "4j", 0.5, 0, 0.2635]], "relaxed_in": "r²SCAN", "starting_structure": "a calculated one from the Alexandria database"}, "ground_state": {"method": "r²SCAN", "program": "our DFT code", "energy_above_hull_meV_per_atom": 79, "magnetic_order": "none"}, "notes_on_the_results": {"notes": ["Within 1.5 eV of the Fermi level the density of states, per eV and atom and averaged over about 0.1 eV, is highest (2.71) at −1.15 eV. Within 1.5 eV of the Fermi level it is lowest (0.38) at the upper end of that range."]}, "run_times": {"this_property": ["Our DFT code, r²SCAN single point with density of states, 2 runs (8 atoms, 11×11×11 k-mesh, 21×21×21 k-mesh for the density of states): 49 to 55 s each on 16 vCPUs (AMD EPYC).", "Of these, the runs added for the analysis of the shells (methods run: r²SCAN) used 15 vCPU-minutes.", "Of these, the runs added for the analysis of the Fermi level (methods run: r²SCAN) used 13 vCPU-minutes.", "A calculation may also rest on runs that weren't added for it."]}}